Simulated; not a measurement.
{"formula": "MnSb2N4H8S4", "space_group": "C2/c", "property": "dielectric response", "method": {"name": "r²SCAN+rVV10 finite displacements for the vibrations and the Born charges, by forces and Berry phases, and PBEsol+U (U = 3.9 eV on Mn) perturbation theory for the electronic permittivity, at 0 K, in its magnetic order", "program": "dft", "known_error": "In our tests on magnetic insulators, nearly all with a U, PBEsol's electronic permittivity on its own structures was typically 17% above the measured one (17 crystals, whose mean errors ran from 5 to 40%), and in CrN, where it stood in as it does here, both permittivities were about 35% above those of one measured film, but no tested crystal was molecular or hydrogen-bonded or was made of layers or chains."}, "notes": ["Harmonic stretches of bonds to H lie several per cent above the real ones.", "Any group that turns in the real crystal, and would add to the static permittivity, is held here in one orientation.", "The indices and the reflectance, at normal incidence, hold well below the gap and above the vibrations, and the polarisability is by Clausius and Mossotti's relation. A single permittivity is a mean over directions, and the single index and the reflectance follow from the mean electronic permittivity. The principal indices are listed lowest first, and the birefringence is their spread.", "Tensors have x along a and y in the plane of a and b, and a Born tensor is that of the atom at its site's listed position, with a row for each direction of the field. An element's sites are numbered in the structure's order.", "The listed frequencies are harmonic, at Γ and transverse, with each degenerate set given once. Stability away from Γ wasn't calculated.", "The values leave out spin–orbit coupling.", "The remaining notes are on the crystal's structure and ground state.", "Without a U, the gap in r²SCAN+rVV10 of a compound with moments on an open d shell can be several times too narrow.", "r²SCAN+rVV10 can choose the wrong magnetic order, or give one to a crystal that really has none."], "caution": "Some of these results are doubtful; see the notes after them.", "structure": {"cell": {"a": 19.521, "b": 4.354, "c": 11.715, "beta": 92.6}, "sites": [["Mn", "4a", 0, 0, 0], ["Sb", "8f", 0.1973, 0.1344, 0.1397], ["N", "8f", 0.0352, 0.3629, 0.3789], ["N", "8f", 0.0682, 0.3669, 0.9269], ["H", "8f", -0.009, 0.4367, 0.3377], ["H", "8f", 0.0658, 0.2674, 0.3195], ["H", "8f", 0.0975, 0.2732, 0.8653], ["H", "8f", 0.1008, 0.4482, 0.9906], ["S", "8f", 0.0947, 0.1707, 0.6538], ["S", "8f", 0.2055, 0.2512, 0.3458]], "relaxed_in": "r²SCAN+rVV10", "starting_structure": "a measured one from the Crystallography Open Database"}, "values": {"static_permittivity": 10.6, "electronic_permittivity": 5.89, "ionic_permittivity": 4.68, "refractive_index": 2.43, "principal_refractive_indices": [2.233, 2.502, 2.532], "birefringence": 0.299, "reflectance_below_the_gap": 0.173, "electronic_polarisability_Å3_per_formula_unit": 36.8, "static_permittivity_tensor": [[11.7, 0, 2.76], [0, 11.5, 0], [2.76, 0, 8.52]], "electronic_permittivity_tensor": [[5.93, 0, 0.67], [0, 6.26, 0], [0.67, 0, 5.47]], "born_charges_e": [{"site": "Mn", "mean": 2.6, "tensor": [[3.25, -0.25, 0.95], [-0.01, 2.18, 0.14], [0.63, -0.15, 2.38]]}, {"site": "Sb", "mean": 2.62, "tensor": [[2.77, 0.51, 0.48], [-0.1, 3.24, 0.54], [0.63, 0.4, 1.86]]}, {"site": "N1", "mean": -0.81, "tensor": [[-0.86, 0.06, -0.01], [0.24, -0.8, 0.15], [0.08, 0.21, -0.76]]}, {"site": "N2", "mean": -0.83, "tensor": [[-0.84, -0.24, 0.15], [-0.21, -0.86, -0.29], [0.08, 0.03, -0.78]]}, {"site": "H1", "mean": 0.47, "tensor": [[0.76, -0.2, -0.13], [-0.22, 0.45, -0.06], [0.04, -0.05, 0.2]]}, {"site": "H2", "mean": 0.34, "tensor": [[0.42, -0.13, -0.14], [-0.09, 0.33, 0.02], [-0.1, 0.02, 0.27]]}, {"site": "H3", "mean": 0.36, "tensor": [[0.24, 0.07, -0.2], [0.11, 0.3, 0.18], [-0.12, 0.13, 0.53]]}, {"site": "H4", "mean": 0.4, "tensor": [[0.17, 0.04, 0.16], [-0.01, 0.42, 0.18], [-0.02, 0.05, 0.62]]}, {"site": "S1", "mean": -2.04, "tensor": [[-2.8, 0.78, -0.18], [0.57, -2.1, 0.02], [-0.64, 0.23, -1.21]]}, {"site": "S2", "mean": -1.82, "tensor": [[-1.48, -0.48, -0.6], [-0.56, -2.08, -0.73], [-0.26, -0.31, -1.9]]}], "infrared_active_frequencies_cm-1": [55, 56, 62, 68, 89, 89, 101, 106, 119, 123, 128, 139, 152, 174, 180, 203, 205, 219, 227, 248, 251, 258, 282, 297, 304, 330, 336, 345, 347, 364, 383, 536, 547, 602, 644, 963, 969, 1149, 1155, 1193, 1197, 1332, 1334, 1384, 1385, 1597, 1597, 1606, 1660, 3306, 3307, 3320, 3323, 3387, 3393, 3419, 3421], "permittivity_that_each_adds": [0.01, 0.03, 0.01, 0.08, 0.35, 0.0, 0.01, 0.03, 0.07, 0.25, 0.59, 0.61, 0.22, 0.21, 0.06, 0.27, 0.01, 0.14, 0.01, 0.07, 0.12, 0.2, 0.15, 0.53, 0.03, 0.12, 0.07, 0.11, 0.01, 0.03, 0.0, 0.06, 0.05, 0.07, 0.0, 0.01, 0.0, 0.0, 0.02, 0.01, 0.01, 0.0, 0.0, 0.0, 0.0, 0.0, 0.0, 0.0, 0.0, 0.0, 0.0, 0.0, 0.0, 0.0, 0.0, 0.0, 0.01], "other_optical_frequencies_cm-1": [43, 45, 58, 60, 98, 109, 115, 127, 142, 152, 158, 171, 179, 181, 189, 191, 240, 249, 258, 280, 286, 297, 309, 315, 335, 340, 355, 357, 479, 482, 649, 682, 967, 971, 1144, 1150, 1194, 1194, 1331, 1332, 1388, 1390, 1592, 1599, 1601, 1658, 3307, 3309, 3322, 3323, 3388, 3391, 3418, 3420], "highest_polar_longitudinal_frequency_cm-1": 3427}, "ground_state": {"method": "r²SCAN+rVV10", "program": "dft", "energy_above_hull_meV_per_atom": 109, "magnetic_order": "antiferromagnetic"}, "notes_on_the_results": {"notes": ["Perturbation theory here doesn't take r²SCAN with spin, so the electronic permittivity is PBEsol+U's, on the same structure. HSE06 gave no electronic permittivity. The response to a field didn't converge with the k-points of our usual mesh, and no finer one was run. So PBEsol stood in for HSE06, with a U of 3.9 eV on Mn. In our tests PBEsol+U's value was 8 to 34% above HSE06's in seven magnets, and 81% in one with a narrow gap, so it doesn't compare well with another crystal's in HSE06.", "Light that passes straight through the layers has indices of 2.502 and 2.530, which differ by 0.028.", "For a field straight across the layers the static permittivity is 6.92. Of the 4.68 that the ions add to the mean permittivity, 0.61 comes from the vibration at 139 cm⁻¹ (kinetic energy 45% S, 19% N, 19% Mn and 12% Sb), 0.59 from that at 128 cm⁻¹ (79% S) and 0.53 from that at 297 cm⁻¹ (77% S and 19% Sb). The lowest vibration that adds 0.1 or more is at 89 cm⁻¹ (44% Mn, 29% Sb and 18% S), and adds 0.35. The polar vibrations' mean frequency, weighted by what each adds and taken over inverse squares, is 151 cm⁻¹. That leaves out those under 68 cm⁻¹, which together add only 0.05.", "The lowest optical vibration's kinetic energy is 78% Sb and 22% S, and the highest one's 92% H.", "With so narrow a gap the electronic permittivity can be far off.", "The structure's symmetry forbids piezoelectricity.", "For comparison, the crystal was relaxed again and calculated wholly in PBEsol, with a U of 3.9 eV on Mn, without dispersion forces. Its volume there is 1.7% smaller. Its gap on the k-mesh is then 1.11 eV. That gives a mean electronic permittivity of 6.17 and a static one of 13.0, with the lowest vibration at 31 cm⁻¹. That relaxation, and any run in PBEsol with phonons or Berry phases, count in this record's times, but not in its values.", "A separate calculation in HSE06, on the structure that is given, and free to go on to a finer k-mesh, gave a mean electronic permittivity of 5.11."]}, "run_times": {"this_property": ["r²SCAN+rVV10 finite-difference Γ-point phonons with their ground state (38 atoms, 60 k-points, spin-polarised): 65 min on 16 vCPUs (Intel Xeon).", "r²SCAN+rVV10 single point with Berry-phase polarisation, 58 runs (38 atoms, 324 k-points, spin-polarised): 2.3 to 9.5 min each on 16 vCPUs, summing to 4.8 h.", "HSE06 single point (38 atoms, 25 k-points, spin-polarised): 2.1 min on 16 vCPUs (Intel Xeon).", "HSE06 DFPT permittivity and Born charges with their ground state (38 atoms, 25 k-points, spin-polarised): 88 min on 32 vCPUs (Intel Xeon).", "PBEsol+U single point, 2 runs (38 atoms, spin-polarised): 19 s (20 k-points) and 31 s (80 k-points) on 16 vCPUs (Intel Xeon).", "PBEsol+U single point with band energies, 4 runs (38 atoms, 80 k-points, spin-polarised): from 36 s (bands at 51 k-points) to 81 s (bands at 106 k-points) on 16 vCPUs (Intel Xeon), summing to 3.8 min.", "PBEsol+U DFPT permittivity and Born charges with their ground state (38 atoms, 60 k-points, further k-points of its own for the field's response, spin-polarised): 7.4 min on 16 vCPUs (Intel Xeon).", "PBEsol+U relaxation, 2 runs (38 atoms, spin-polarised): 39 s (20 k-points, 11 steps) and 50 s (80 k-points, 2 steps) on 16 vCPUs (Intel Xeon).", "PBEsol+U DFPT Γ-point phonons, permittivity and Born charges with their ground state (38 atoms, 60 k-points, further k-points of its own for the field's response, spin-polarised): 25 min on 16 vCPUs (Intel Xeon).", "Together these used 152 vCPU-hours."]}}